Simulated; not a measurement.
{"formula": "InUI6", "space_group": "C2/m", "property": "electric field gradients and quadrupole couplings", "method": {"name": "r²SCAN+rVV10", "program": "dft", "known_error": "In our tests on 74 crystals, none a known magnet or with a U, 83 quadrupole couplings lay typically 10% from the measured ones, but small ones can be far off, and in four salts with nearly degenerate d orbitals Fe's Mössbauer splittings were mostly 1.6 to 3 times too large."}, "notes": ["The gradients are for atoms at rest. Vzz is the tensor's principal value of largest size. A coupling is the size of eQVzz/h, for the isotope's tabulated quadrupole moment Q (Stone, IAEA, INDC(NDS)-0833, 2021). A site's number counts its element's sites in the structure's order.", "Spin–orbit coupling is left out, which can move the gradients at and beside In, U and I. In our tests it moved some heavy elements' by next to nothing, and Bi's in Bi₂Se₃ by over half.", "The gradients are those of the magnetic state, whose order, uneven filling of the orbitals or slight distortion can give a site a gradient or an asymmetry that the structure's symmetry forbids. Where it makes a site's atoms differ, the largest is given. An NQR line leaves out the hyperfine field of that order, which would split it.", "The remaining notes are on the crystal's structure and ground state.", "A partly filled 5f shell has several states in r²SCAN, and a calculation can end in one that is up to 0.1 eV per atom above the lowest, with another gap and another ranking of the magnetic orders.", "The ground state's moments on uranium are the spins alone, without the orbital moments that spin–orbit coupling brings. The real moments on uranium, and their order, may be quite different, or they may vanish.", "r²SCAN+rVV10 can give a metal moments that are too large, or that the real one lacks, and can choose the wrong order."], "caution": "Some of these results are doubtful; see the notes after them.", "values": {"sites": {"In": {"Vzz_1e21_V_per_m2": 6.22, "asymmetry": 0.2, "isotope": "115In", "quadrupole_coupling_size_MHz": 116, "highest_NQR_line_MHz": 19.3}, "U": {"Vzz_1e21_V_per_m2": null}, "I1": {"Vzz_1e21_V_per_m2": 40.6, "asymmetry": 0.06, "Vzz_axis": "along its bonds to In and U", "isotope": "127I", "quadrupole_coupling_size_MHz": 675, "highest_NQR_line_MHz": 202}, "I2": {"Vzz_1e21_V_per_m2": 34.1, "asymmetry": 0.7, "Vzz_axis": "towards a neighbouring In", "isotope": "127I", "quadrupole_coupling_size_MHz": 568, "highest_NQR_line_MHz": 158}}}, "structure": {"cell": {"a": 7.458, "b": 12.674, "c": 7.446, "beta": 108.46}, "sites": [["In", "2a", 0, 0, 0], ["U", "2d", 0, 0.5, 0.5], ["I", "4i", 0.2486, 0, 0.7501], ["I", "8j", 0.2658, 0.3337, 0.759]], "relaxed_in": "r²SCAN+rVV10", "starting_structure": "a calculated one from the Alexandria database"}, "ground_state": {"method": "r²SCAN+rVV10", "program": "dft", "energy_above_hull_meV_per_atom": 89, "magnetic_order": "ferromagnetic", "kind_of_order_is_decided_in_this_method": false}, "notes_on_the_results": {"notes": ["In 10²¹ V/m², Vzz comes out as −11.0 (asymmetry 0.51) at U. That isn't given as a value, since the f shell may be partly filled, and this calculation can't be relied on for which of its orbitals are filled.", "By Löwdin's projections, I1's p orbital along the axis of Vzz holds 1.54 electrons, and the two across it 1.85 each on average; I2's p orbital along the axis of Vzz holds 1.58 electrons, and the two across it 1.80 each on average. These counts move charge from anions to cations, so they compare only between sites with like neighbours, and to about 0.03 electron. In our tests such counts followed large changes of a gradient, but not always those of about 10%.", "At In, a coarser mesh of k-points may change the gradient by up to a quarter, or by 0.04 × 10²¹ V/m² where it is small.", "The remaining notes are on the crystal's structure and ground state.", "The crystal's relaxation moved far from the starting structure.", "The magnetic order is undecided, since the lowest states are too close to rank with confidence.", "r²SCAN puts the filled 5f levels of uranium too high and the empty ones too low, which can close a gap, and then makes its magnetic order unreliable. Such salts are usually insulators, so the real crystal may well have a gap."]}, "run_times": {"this_property": ["r²SCAN+rVV10 single point with electric field gradients, 2 runs (8 atoms, spin-polarised): 2.6 min (576 k-points) and 8.9 min (11×11×11 k-mesh) on 16 vCPUs (Intel Xeon).", "r²SCAN+rVV10 single point with electric field gradients, with its SCF unconverged (8 atoms, 576 k-points, spin-polarised): 12 min on 16 vCPUs (Intel Xeon).", "r²SCAN+rVV10 single point (8 atoms, 288 k-points, spin-polarised): 5.5 min on 16 vCPUs (Intel Xeon).", "Together these used 7.8 vCPU-hours."]}}